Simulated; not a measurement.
{"material": "amorphous SiO₂/largely crystalline HfO₂ with an oxide layer of 75% P and 25% Ta", "family": "dipole layers between amorphous silica and largely crystalline hafnia", "design": {"dopant": "Ta", "codopant": "P", "share": 75}, "added_cations_1e14_per_cm2": {"P": 5.44, "Ta": 1.81}, "method": "Learned potentials made this structure. NEP89 quenched the two films, and PET-MAD relaxed them, and then, with every mass set to 25 u, melted the middle of the stack at 5000 K, held it at 3200 K for 4.5 ps, cooled it to 1400 K in 9 ps and then to 100 K, and relaxed it. r²SCAN at 500 eV (PAW, Γ point, dipole correction) then relaxed it for up to 12 steps, towards 0.12 eV/Å. Atoms tagged 0 stayed where the potentials put them, and those tagged 2 moved as one body. The undoped stacks' and crystalline oxides' values were calculated beforehand in the DFT code, with the same PAW files. A threshold shift is the vacuum step of a blank, which is the same stack with a layer of HfO₂, less this stack's. In trials with P alone, no chain of bonds joined the silica to the hafnia in 3 of 16 cells. The shift of such a cell is that of two separate faces with the oxide between them, and not of a bonded gate stack.", "check_against_measurements": "This method missed its check: for six elements, differences between mean shifts were 0.32 V off, where 0.25 was allowed and predicting no change gives 0.44. That supports a large change's direction, and not its size. The other quantities are unchecked.", "limits": "There is no silicon channel, gate metal or fixed charge, and the layer was put at the interface by hand. The potentials have no explicit long-range electrostatics. PET-MAD's energies favour large dipoles more than r²SCAN's do, so it probably exaggerates differences between layers. The slab's free faces can set its gap. The melt's height is fixed by an assumed volume for each oxide, which the added thickness mostly repeats.", "note": "This is one small glass. Its step scatters from glass to glass by 0.6 to 1.2 V, depending on the layer, so only the mean of many is a prediction. A state's shares are as the DFT code divides it among the atoms, and another division would give other shares.", "zero_of_the_shifts": "The blank only adds HfO₂ to HfO₂, which should shift nothing, yet its vacuum step lies 0.26 ± 0.05 V from that of the stack with no layer, for an unknown cause. So the zero of these shifts is unsure by about that much, and those from the blank were mostly more negative than the measured ones.", "r2SCAN": {"vacuum_step_hafnia_less_silica_eV": -0.258, "slab_gap_eV": 3.13, "highest_filled_state_shares": {"Si": 0.0, "O": 0.96, "Hf": 0.04, "P": 0.0, "Ta": 0.0}, "lowest_empty_state_shares": {"Si": 0.01, "O": 0.34, "Hf": 0.05, "P": 0.02, "Ta": 0.58}, "threshold_shift_V": -1.52, "largest_force_left_eV_per_angstrom": 0.606, "dopants": {"P": {"effective_coordination_number": 3.89, "oxygen_bond_angstrom": 1.531, "share_of_its_oxygens_on_Si": 0.09, "share_of_its_oxygens_on_Hf": 0.7}, "Ta": {"effective_coordination_number": 4.67, "oxygen_bond_angstrom": 1.905, "share_of_its_oxygens_on_Si": 0.1, "share_of_its_oxygens_on_Hf": 0.7}}, "Si_O_Si_bridges": 46, "oxygens_on_one_Si": 4, "O_O_bonds": 0}, "structure_from_the_learned_potentials": {"cell_angstrom": [10.5, 10.5, 31.0], "elements": "Si O O Si O O O O O O O O O O Si O O O O Si O Si O Si O O O Si O O Si O Si Si O O O O O Si O O Si Si Si Si Si O O O O O O Si Si O O O Si Si Si Si O O O O O O Si Si O O O O O Hf O O Hf Hf O O O Hf Hf O Hf O Hf O O Hf O O O O O O O O O O Hf Hf O Hf O Hf Hf Hf O O Hf O O O O O O O O Hf O O O O O O Hf O O Hf O Hf Hf O Hf O Hf Hf Hf O O O P O O O O O O O O Ta O O P Ta P O O O P O O O O O O P P O", "tags": "0110000011001011011111110101001001100110111010111110011011000011000001101222211212122212221112222212212111211111211122111211212112221111222121221111111111111111111111111111", "positions_angstrom": [[5.218, 5.362, 8.252], [1.298, 6.711, 12.014], [8.504, 3.959, 10.156], [4.324, 3.213, 6.363], [1.137, 1.319, 6.179], [6.629, 0.207, 6.382], [0.399, 10.289, 8.333], [4.559, 6.758, 7.693], [2.382, 5.403, 9.825], [6.034, 3.054, 14.348], [2.836, 3.386, 5.721], [2.194, 7.564, 6.909], [0.877, 8.404, 10.236], [7.838, 1.337, 8.499], [1.983, 3.845, 9.367], [9.806, 6.234, 10.244], [4.456, 1.588, 6.492], [8.912, 9.451, 9.535], [6.455, 7.262, 11.242], [8.817, 2.825, 11.309], [5.438, 5.339, 9.821], [4.231, 9.961, 9.706], [3.396, 0.589, 10.483], [8.732, 8.969, 12.965], [0.028, 6.51, 5.761], [9.029, 1.328, 10.723], [10.154, 7.907, 7.914], [0.103, 7.299, 11.147], [5.563, 3.87, 5.487], [4.366, 4.037, 7.786], [1.187, 3.148, 12.752], [4.326, 9.26, 6.541], [7.028, 4.199, 6.189], [9.65, 4.858, 9.402], [0.312, 3.836, 16.619], [3.38, 8.829, 8.905], [7.637, 2.713, 6.397], [4.807, 9.133, 10.999], [2.132, 1.871, 12.378], [1.472, 2.885, 6.458], [3.93, 6.339, 11.726], [6.905, 10.207, 10.551], [6.349, 8.898, 11.374], [0.607, 7.782, 6.591], [2.468, 5.722, 11.464], [0.201, 0.11, 6.712], [8.163, 0.359, 9.771], [5.934, 4.812, 12.324], [10.171, 3.098, 12.178], [7.14, 9.121, 12.804], [0.616, 0.801, 15.887], [1.792, 2.91, 8.049], [9.182, 0.542, 6.4], [5.455, 5.969, 11.303], [6.03, 3.243, 12.729], [9.522, 5.233, 7.81], [4.809, 2.347, 12.072], [3.068, 3.062, 10.24], [10.381, 8.952, 9.146], [7.81, 1.194, 6.897], [5.103, 0.162, 6.933], [3.623, 8.076, 7.48], [0.41, 3.905, 9.743], [7.49, 2.725, 12.234], [5.194, 0.178, 8.541], [0.514, 9.245, 5.877], [6.644, 5.122, 7.484], [0.252, 3.848, 5.985], [9.777, 5.136, 6.223], [3.402, 1.948, 11.34], [2.104, 4.397, 12.325], [8.309, 4.967, 5.501], [2.905, 1.368, 20.998], [5.383, 8.338, 23.688], [5.384, 5.619, 23.504], [1.886, 6.873, 25.086], [1.885, 5.62, 23.504], [3.736, 10.356, 17.273], [1.242, 1.719, 20.056], [5.381, 1.618, 25.077], [6.95, 9.857, 21.759], [3.631, 0.325, 25.442], [4.216, 9.326, 21.701], [7.132, 9.456, 23.974], [0.133, 4.211, 23.991], [1.88, 3.093, 23.695], [0.315, 8.561, 20.167], [7.129, 2.765, 25.511], [8.88, 1.618, 25.08], [8.882, 3.096, 23.699], [5.524, 1.574, 17.167], [6.844, 2.593, 16.055], [4.047, 6.965, 17.358], [7.132, 8.02, 25.508], [1.876, 0.369, 23.49], [8.887, 5.624, 23.51], [8.879, 0.371, 23.491], [1.885, 8.34, 23.687], [0.274, 6.668, 21.01], [0.13, 2.764, 25.513], [5.381, 0.367, 23.49], [6.021, 4.841, 19.288], [3.632, 4.208, 23.984], [4.722, 0.754, 21.25], [0.018, 4.309, 21.93], [5.412, 4.401, 21.214], [3.634, 8.021, 25.506], [1.69, 5.114, 21.288], [1.897, 4.099, 17.875], [1.78, 0.075, 17.342], [7.538, 7.081, 21.346], [1.973, 2.022, 18.057], [5.383, 6.872, 25.086], [9.351, 10.413, 13.443], [2.363, 8.136, 19.699], [9.874, 1.639, 20.68], [7.129, 0.323, 25.447], [3.636, 5.576, 25.459], [3.646, 4.47, 16.857], [0.072, 9.606, 21.875], [5.584, 2.5, 20.929], [3.634, 9.456, 23.97], [7.262, 4.42, 21.921], [1.471, 6.084, 17.326], [7.134, 5.577, 25.464], [3.471, 4.259, 21.868], [8.884, 8.342, 23.696], [9.019, 9.355, 19.877], [8.891, 0.107, 21.348], [5.383, 3.092, 23.692], [0.141, 5.577, 25.467], [1.879, 1.618, 25.078], [10.31, 7.561, 18.457], [6.132, 7.507, 17.254], [5.89, 8.158, 21.23], [7.697, 0.827, 15.856], [0.134, 9.458, 23.972], [0.128, 0.323, 25.447], [8.886, 6.875, 25.092], [8.883, 5.623, 21.413], [7.132, 4.21, 23.989], [1.02, 10.347, 19.125], [3.63, 2.766, 25.508], [0.138, 8.021, 25.506], [8.997, 8.011, 15.599], [1.429, 8.567, 16.814], [9.395, 9.402, 16.074], [7.538, 6.337, 18.038], [10.025, 7.001, 16.147], [5.207, 0.236, 19.283], [3.269, 6.171, 14.977], [9.14, 2.672, 15.196], [9.755, 5.005, 14.52], [3.725, 7.021, 19.358], [0.974, 3.117, 14.377], [9.443, 8.224, 11.769], [5.167, 0.185, 17.76], [9.416, 0.681, 15.166], [10.294, 3.819, 15.177], [5.61, 5.868, 16.029], [7.562, 7.737, 15.851], [7.472, 3.876, 17.468], [7.411, 4.92, 18.606], [6.043, 9.575, 17.181], [5.515, 7.953, 19.209], [9.205, 7.901, 14.095], [4.519, 6.563, 21.04], [8.574, 4.724, 19.566], [1.194, 3.74, 19.765], [4.067, 5.787, 16.137], [0.649, 7.327, 17.238], [2.895, 5.344, 19.398]]}, "structure_after_r2SCAN": {"cell_angstrom": [10.5, 10.5, 31.0], "elements": "Si O O Si O O O O O O O O O O Si O O O O Si O Si O Si O O O Si O O Si O Si Si O O O O O Si O O Si Si Si Si Si O O O O O O Si Si O O O Si Si Si Si O O O O O O Si Si O O O O O Hf O O Hf Hf O O O Hf Hf O Hf O Hf O O Hf O O O O O O O O O O Hf Hf O Hf O Hf Hf Hf O O Hf O O O O O O O O Hf O O O O O O Hf O O Hf O Hf Hf O Hf O Hf Hf Hf O O O P O O O O O O O O Ta O O P Ta P O O O P O O O O O O P P O", "tags": "0110000011001011011111110101001001100110111010111110011011000011000001101222211212122212221112222212212111211111211122111211212112221111222121221111111111111111111111111111", "positions_angstrom": [[5.218, 5.362, 8.252], [1.239, 6.684, 12.025], [8.467, 3.983, 10.22], [4.324, 3.213, 6.363], [1.137, 1.319, 6.179], [6.629, 0.207, 6.382], [0.399, 10.289, 8.333], [4.559, 6.758, 7.693], [2.331, 5.419, 9.793], [5.783, 3.06, 14.478], [2.836, 3.386, 5.721], [2.194, 7.564, 6.909], [0.725, 8.447, 10.372], [7.838, 1.337, 8.499], [1.947, 3.849, 9.373], [9.725, 6.271, 10.269], [4.456, 1.588, 6.492], [8.936, 9.475, 9.598], [6.383, 7.243, 11.201], [8.732, 2.864, 11.415], [5.407, 5.305, 9.826], [4.211, 9.981, 9.702], [3.389, 0.631, 10.448], [8.453, 8.786, 13.241], [0.028, 6.51, 5.761], [8.861, 1.358, 10.821], [10.154, 7.907, 7.914], [-0.014, 7.298, 11.266], [5.563, 3.87, 5.487], [4.366, 4.037, 7.786], [1.169, 3.143, 12.761], [4.326, 9.26, 6.541], [7.028, 4.199, 6.189], [9.605, 4.874, 9.432], [0.151, 3.493, 16.668], [3.38, 8.829, 8.905], [7.637, 2.713, 6.397], [4.723, 9.147, 11.013], [2.086, 1.865, 12.33], [1.472, 2.885, 6.458], [3.863, 6.348, 11.7], [6.846, 10.133, 10.469], [6.263, 8.877, 11.336], [0.607, 7.782, 6.591], [2.403, 5.724, 11.434], [0.201, 0.11, 6.712], [8.123, 0.36, 9.797], [5.828, 4.83, 12.393], [10.138, 3.115, 12.209], [6.947, 9.123, 12.783], [0.103, 0.562, 16.289], [1.792, 2.91, 8.049], [9.182, 0.542, 6.4], [5.389, 5.946, 11.31], [5.931, 3.268, 12.859], [9.522, 5.233, 7.81], [4.769, 2.364, 12.102], [3.061, 3.089, 10.228], [10.381, 8.952, 9.146], [7.81, 1.194, 6.897], [5.103, 0.162, 6.933], [3.623, 8.076, 7.48], [0.372, 3.914, 9.74], [7.426, 2.816, 12.385], [5.194, 0.178, 8.541], [0.514, 9.245, 5.877], [6.644, 5.122, 7.484], [0.252, 3.848, 5.985], [9.777, 5.136, 6.223], [3.379, 1.972, 11.336], [2.075, 4.388, 12.281], [8.309, 4.967, 5.501], [2.05, 1.063, 21.473], [4.729, 7.951, 24.241], [4.731, 5.232, 24.057], [1.233, 6.487, 25.639], [1.232, 5.233, 24.057], [3.063, 10.085, 17.509], [0.434, 1.441, 20.466], [4.727, 1.231, 25.63], [6.343, 9.394, 22.352], [2.978, -0.062, 25.995], [3.565, 8.976, 22.197], [6.478, 9.069, 24.527], [-0.52, 3.824, 24.544], [1.227, 2.706, 24.248], [-0.423, 8.208, 20.63], [6.476, 2.379, 26.064], [8.226, 1.231, 25.633], [8.229, 2.71, 24.252], [4.797, 1.319, 17.451], [5.96, 2.562, 16.422], [3.448, 6.702, 17.954], [6.478, 7.633, 26.061], [1.223, -0.017, 24.044], [8.233, 5.238, 24.063], [8.226, -0.016, 24.044], [1.231, 7.953, 24.24], [-0.465, 6.283, 21.44], [-0.523, 2.378, 26.066], [4.728, -0.02, 24.043], [5.346, 4.326, 19.85], [2.979, 3.821, 24.537], [3.836, 0.382, 21.617], [-0.606, 3.924, 22.46], [4.74, 3.954, 21.785], [2.981, 7.635, 26.06], [1.014, 4.771, 21.78], [1.299, 3.836, 18.318], [1.124, -0.197, 17.803], [6.87, 6.623, 21.866], [1.299, 1.746, 18.524], [4.73, 6.485, 25.64], [9.059, 10.191, 13.798], [1.651, 7.814, 20.263], [9.11, 1.294, 21.152], [6.476, -0.063, 26.0], [2.983, 5.19, 26.012], [3.094, 4.23, 17.361], [-0.609, 9.21, 22.381], [4.849, 2.044, 21.56], [2.98, 9.07, 24.523], [6.602, 3.975, 22.462], [0.682, 5.782, 17.817], [6.48, 5.19, 26.017], [2.785, 3.902, 22.385], [8.23, 7.956, 24.249], [8.293, 9.013, 20.404], [8.217, -0.266, 21.908], [4.73, 2.706, 24.245], [-0.513, 5.191, 26.02], [1.226, 1.231, 25.632], [9.565, 7.376, 18.8], [5.533, 7.28, 17.867], [5.256, 7.749, 21.872], [7.336, 1.216, 16.255], [-0.519, 9.072, 24.525], [-0.525, -0.063, 26.0], [8.232, 6.488, 25.645], [8.21, 5.177, 21.951], [6.479, 3.824, 24.542], [0.3, 10.048, 19.563], [2.977, 2.379, 26.061], [-0.516, 7.634, 26.059], [8.346, 7.891, 15.985], [0.865, 8.286, 17.322], [8.659, 9.32, 16.367], [6.768, 6.016, 18.737], [9.493, 6.928, 16.398], [4.307, 0.079, 19.614], [2.662, 6.017, 15.568], [9.31, 2.435, 14.851], [9.77, 4.917, 14.67], [3.071, 6.749, 19.957], [1.114, 3.148, 14.396], [9.394, 8.047, 12.188], [4.431, -0.047, 18.102], [8.984, 0.647, 15.438], [10.317, 3.66, 15.173], [5.018, 5.675, 16.571], [7.047, 7.441, 16.547], [6.754, 3.653, 17.886], [6.704, 4.548, 19.16], [5.408, 9.365, 17.673], [4.855, 7.712, 19.816], [8.305, 7.727, 14.466], [3.845, 6.195, 21.599], [7.894, 4.289, 20.062], [0.486, 3.479, 20.184], [3.472, 5.594, 16.702], [-0.024, 7.092, 17.644], [2.25, 5.065, 19.864]]}, "run_times": ["melt and quench of 2 cells with the learned potential PET-MAD, 64 runs (172 atoms): 2,113 to 5,304 s each on 4 vCPUs (AMD EPYC, Intel Xeon).", "r²SCAN relaxation, 128 runs (172 atoms): 117 to 1,075 s each on 16 vCPUs (AMD EPYC, Intel Xeon).", "HSE06 single point, 4 runs (172 atoms): 440 to 732 s each on 16 vCPUs (AMD EPYC, Intel Xeon)."]}